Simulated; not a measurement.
{"formula": "BiCoRuO6", "space_group": "P312", "property": "electric field gradients and quadrupole couplings", "method": {"name": "r²SCAN+U (U = 2.3 eV on Co)", "program": "dft", "known_error": "In our tests on 74 crystals, none a known magnet or with a U, 83 quadrupole couplings lay typically 10% from the measured ones, but small ones can be far off, and in four salts with nearly degenerate d orbitals Fe's Mössbauer splittings were mostly 1.6 to 3 times too large."}, "notes": ["The gradients are for atoms at rest. Vzz is the tensor's principal value of largest size. A coupling is the size of eQVzz/h, for the isotope's tabulated quadrupole moment Q (Stone, IAEA, INDC(NDS)-0833, 2021, and for Bi arXiv:2503.19488). The gradients are calculated with harder PAW data than usual, which can change the gradients at elements other than Bi by about a tenth.", "Spin–orbit coupling is left out, which can move the gradients at and beside Bi. In our tests it moved some heavy elements' by next to nothing, and Bi's in Bi₂Se₃ by over half.", "The gradients are those of the magnetic state, whose order, uneven filling of the orbitals or slight distortion can give a site a gradient or an asymmetry that the structure's symmetry forbids. Where it makes a site's atoms differ, the largest is given. An NQR line leaves out the hyperfine field of that order, which would split it.", "The remaining notes are on the crystal's structure and ground state.", "The magnetic orders were compared without spin–orbit coupling, which is strong on Ru, and can change which is lowest.", "r²SCAN+U can choose the wrong magnetic order, or give one to a crystal that really has none."], "caution": "Some of these results are doubtful; see the notes after them.", "structure": {"cell": {"a": 5.029, "c": 4.772}, "sites": [["Bi", "1a", 0, 0, 0], ["Co", "1d", "1/3", "2/3", 0.5], ["Ru", "1f", "2/3", "1/3", 0.5], ["O", "6l", 0.0054, 0.3737, 0.2796]], "relaxed_in": "r²SCAN+U (U = 2.3 eV on Co)", "starting_structure": "a calculated one from the Alexandria database"}, "values": {"sites": {"Bi": {"Vzz_1e21_V_per_m2": -8.55, "asymmetry": 0.0, "Vzz_axis": "along c", "isotope": "209Bi", "quadrupole_coupling_size_MHz": 87.2, "highest_NQR_line_MHz": 14.5}, "Co": {"Vzz_1e21_V_per_m2": 0.11, "asymmetry": 0.0, "isotope": "59Co", "quadrupole_coupling_size_MHz": 1.15, "highest_NQR_line_MHz": 0.246}, "Ru": {"Vzz_1e21_V_per_m2": 2.55, "asymmetry": 0.0, "isotope": "101Ru", "quadrupole_coupling_size_MHz": 28.4, "highest_NQR_line_MHz": 8.52}, "O": {"Vzz_1e21_V_per_m2": -7.74, "asymmetry": 0.54, "isotope": "17O", "quadrupole_coupling_size_MHz": 4.79, "highest_NQR_line_MHz": 1.37}}}, "ground_state": {"method": "r²SCAN+U", "program": "dft", "energy_above_hull_meV_per_atom": 9, "magnetic_order": "ferromagnetic"}, "notes_on_the_results": {"notes": ["By Löwdin's projections, Bi's p orbital along the axis of Vzz holds 0.52 electrons, and the two across it 0.49 each on average. These counts move charge from anions to cations, so they compare only between sites with like neighbours, and to about 0.03 electron. In our tests an imbalance of under 0.2 electron followed the gradient poorly.", "At Co, Ru and O, a coarser mesh of k-points may change the gradient by up to a quarter, or by 0.04 × 10²¹ V/m² where it is small.", "The remaining notes are on the crystal's structure and ground state.", "The crystal comes out as a metal with its U, which suits insulators: a U favours moments, and an order of charges or orbitals that would open a gap can be missed."]}, "run_times": {"this_property": ["r²SCAN+U single point with electric field gradients, 2 runs (9 atoms, spin-polarised, 800 eV cutoff): 92 s (13×13×13 k-mesh) and 2.9 min (4,352 k-points) on 16 vCPUs (AMD EPYC).", "r²SCAN+U single point (9 atoms, 1,100 k-points, spin-polarised): 30 s on 16 vCPUs (AMD EPYC).", "Together these used 78 vCPU-minutes."]}}